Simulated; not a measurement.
{"formula": "Bi12TiO20", "space_group": "I23", "property": "point defect", "of": {"defect": "interstitial Bi"}, "method": {"name": "r²SCAN supercell at one k-point, searched from several starting structures in PBEsol, relaxed in VASP, given its energies by single points in our DFT code, corrected for its size, and set against HSE06's band edges", "program": "VASP 6.6.1 for the supercells' structures, with our DFT code for their energies, our DFT code for the band edges and the permittivity, and pydefect 0.10.1 for the correction", "known_error": "This sort of defect wasn't checked systematically, but donors' levels deeper than 0.1 eV were 0.4 eV from measured ones on average, and anion vacancies' 0.6 eV; formation energies were 0.5 eV off for Schottky and Frenkel pairs, nearly all in halides, and a like calculation of neutral oxygen vacancies was 0.8 eV off. All those tests but the oxygen vacancies' had VASP's energies for the supercells, and not our DFT code's. The cells weren't relaxed again in our DFT code, which would usually change the energies only slightly."}, "notes": ["Charges from +3 to +1 were calculated, in a supercell of 66 atoms whose images lie 10.2 Å apart. There, at one mean-value k-point, away from Γ, VASP relaxed ten defect structures with PBEsol, and then, with r²SCAN, the best at each charge that the defect held. A relaxation stops, often at its first step in the second functional, once it is predicted to gain under 4 meV more in the first or 8 meV in the second, and that gain is counted. One that runs out of steps may have up to 50 meV left. The size correction (after Kumagai and Oba) uses a static permittivity of 42.", "Only its likeliest places were calculated, so a lower one may have been missed. Only the nearest neighbours are listed, so longer bonds may be left out. In such a compound of Bi and Ti, HSE06's gap may be too wide as well as too narrow, and the levels' depths err with it. The edges' error also passes into the formation energies of charged states, and of those with a shallow or localised carrier.", "The remaining notes are on the crystal's structure and ground state.", "With spin–orbit coupling a gap in r²SCAN is usually too narrow, so it needn't be nearer the real one than the gap without."], "caution": "Some of these results are doubtful; see the notes after them.", "structure": {"cell": {"a": 10.216}, "sites": [["Bi", "24f", 0.0159, 0.1769, 0.3189], ["Ti", "2a", 0, 0, 0], ["O", "8c", 0.1932, 0.1932, 0.1932], ["O", "8c", 0.3967, 0.3967, 0.3967], ["O", "24f", 0.0125, 0.3667, 0.7479]], "relaxed_in": "r²SCAN", "starting_structure": "a calculated one from the Materials Project"}, "values": {"host_band_gap_eV": 3.53, "stable_charges": [3, 1], "further_charges_may_be_stable": true, "transition_levels": [{"charges": "+3/+1", "above_valence_band_eV": 2.55, "below_conduction_band_eV": 0.98}], "formation_energy_with_fermi_level_at_valence_band_top_eV": {"+3": -3.26, "+1": 1.83}, "formation_energy_with_fermi_level_in_mid_gap_eV": 2.03, "growth_for_these_energies": {"favours_the_defect": "most", "chemical_potentials_from_elements_at_0_K_eV": {"Bi": 0.0}, "in_equilibrium_with": ["elemental Bi"]}, "opposite_growth": {"chemical_potentials_from_elements_at_0_K_eV": {"Bi": -1.58}, "in_equilibrium_with": ["O₂ gas at 1000 K and 1 bar", "solid Bi₄Ti₃O₁₂ from the Materials Project"], "adds_to_formation_energy_eV": 1.59}}, "ground_state": {"method": "r²SCAN", "program": "our DFT code", "energy_above_hull_meV_per_atom": 0, "magnetic_order": "none"}, "notes_on_the_results": {"notes": ["Aligned by the mean electrostatic potential, HSE06's valence-band top lies 0.49 eV below r²SCAN's, and its conduction-band bottom 0.21 eV above r²SCAN's, whose gap is 2.83 eV with the supercell's settings. These values leave out spin–orbit coupling, which narrows the ground state's gap by 0.29 eV. Unless it is said below, a deep level stays put while those edges move, so its depth changes by that edge's shift.", "The formation energies and levels are from single points in our DFT code with r²SCAN, at the same k-point, on the structures that VASP relaxed: the perfect cell's and the defect's at charges of +3, +2 and +1, and also as the trapped electron distorts it. The elements' energies are our DFT code's too, as the chemical potentials are. The structures, the spins, the orbitals that decide which states count, the band masses and the relaxation that follows a capture are VASP's. So are r²SCAN's own gap and band edges above.", "The level (+3/+1) takes more than one electron at once (negative U), and there the charge +2 lies 0.23 eV higher with its electron self-trapped (and its self-interaction taken out). It isn't known whether the defect can turn negative.", "At a charge of +3, it has 4 O at 2.10 to 2.29 Å. At a charge of +1, it has 3 O at 2.16 to 2.37 Å, and one Bi atom has moved 1.3 Å away from it.", "The following capture's numbers are only for information, and aren't settled, since one of its two states is never stable. At a charge of +2 the defect can capture a hole from the valence-band top, which frees 2.77 eV. The atoms then move, by 2.9 amu^½ Å in mass-weighted distance, and give 0.53 eV to phonons, so the emission peaks at 2.24 eV. Of that relaxation, 0.21 eV is the correction for the cell's size, mostly for the ions' polarisation beyond it. The motion and its forces are only those within the cell. By the forces that set off that motion, the phonons' mean energy is 52 meV, and so the Huang–Rhys factor is 10. That makes the band 0.39 eV wide at half its height in the cold, and 0.45 eV at 300 K. The two states' parabolas cross 2.3 eV up, which is the classical barrier to capture without light. Any error in HSE06's gap passes into these energies. This capture is at the level (+3/+2), 2.77 eV above the valence-band top and 0.76 eV below the conduction-band bottom. That isn't among the levels above, since the state at a charge of +2 misses being stable by 0.23 eV where it comes nearest. In that state the electron traps itself. 29% of its orbital is on one Bi, with 17% in all on two more Bi nearby. The first Bi's 4 bonds to O, of 2.10 to 2.29 Å, lengthen by between 0.03 and 0.12 Å.", "The search stops at a charge of +3, though the defect has more electrons to lose. So a level may be missing, and the formation energy too high where the Fermi level is low.", "These further numbers aren't settled. With a calculated band mass of 0.87 free-electron masses, a hydrogen-like model would bind the electron at a charge of 0 by under 0.01 eV.", "No charge more negative than +1 was calculated. The defect may rearrange again to take more carriers, so which of those are stable isn't known.", "These numbers aren't settled, and are only for information. With the Fermi level at the valence-band top, the formation energy came out at 5.35 eV or less at a charge of 0. A bound isn't a run's energy, but that of the next charge with a weakly bound carrier added.", "With the Fermi level at the valence-band top, the formation energy is −0.49 eV at a charge of +2. By these runs that charge is never stable.", "O₂ is taken as no richer than at 1000 K and 1 bar, and all else is at 0 K. With the Fermi level less than 1.09 eV above the valence-band top its energy is below zero, so it would form until it had pushed the Fermi level back.", "The remaining notes are on the crystal's structure and ground state.", "The ground state's band edges weren't searched for again with spin–orbit coupling, so its gap with that may be too wide.", "Without spin–orbit coupling, a wide gap in r²SCAN of an oxide of Bi is typically within about 10% of the measured edge of absorption."]}, "run_times": {"this_property": ["Our DFT code, r²SCAN single point (33 atoms, 5×5×5 k-mesh): 18 s on 16 vCPUs (AMD EPYC).", "Our DFT code, r²SCAN single point, 5 runs (1 k-point): from 28 s (67 atoms, charged cell) to 1.9 min (66 atoms) on 4 vCPUs (Intel Xeon), summing to 4.3 min.", "Our DFT code, HSE06 single point with band energies (33 atoms, 3×3×3 k-mesh, bands at 2 k-points): 2.4 min on 16 vCPUs (AMD EPYC).", "Our DFT code, r²SCAN single point with band energies, 2 runs (33 atoms, 32 k-points): 29 s (bands at 4 k-points) and 64 s (bands at 12 k-points) on 4 vCPUs.", "Our DFT code, r²SCAN DFPT Γ-point phonons, permittivity and Born charges with their ground state (33 atoms, 3×3×3 k-mesh, further k-points of its own for the field's response): 3.2 min on 16 vCPUs (AMD EPYC).", "pydefect, finite-size charge corrections, 21 runs: 2 to 6 s each on 4 vCPUs (AMD EPYC), summing to 61 s.", "Its runs, timed or not, include those on the perfect crystal, and any on an element, but not those behind its hull of competing phases."]}}